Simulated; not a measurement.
{"material": "amorphous La₄₀Ta₃₆Nb₂₄ oxide", "family": "optical oxide films and glasses", "design": {"base": "Ta", "second": "Nb", "second_percent": 24, "third": "La", "third_percent": 40, "fourth": null, "fourth_percent": 0}, "nominal_atomic_percent": {"La": 12.9, "Nb": 7.74, "O": 67.74, "Ta": 11.61}, "method": "The learned potential PET-MAD-S 1.6 cooled 6 melts of about 99 atoms (starting temperature 4200 to 4500 K) at 92 to 99 K/ps, with its pressure corrected to DFT's, to 45% of their starting temperature, and then to 300 K in a few ps. r²SCAN+rVV10 then relaxed each glass's atoms and volume at 0 K. Springs kept the hot anions from pairing. So fast a quench leaves more disorder than a real glass has, and the composition may really crystallise or unmix. VASP then calculated the cells in r²SCAN+rVV10 at one k-point, without spin. A cell counts as relaxed if no force is over 0.15 eV/Å. A learned potential proposes how the ions follow a strain or a field, and directions in which it slides are pinned. That can leave one cell's modulus a fifth too high. The moduli are Voigt's averages, an upper bound. Neighbours are counted within 1.32 times the cation's usual distance to its three nearest anions, and their means are over the cations. The mean bond length averages each kind of bond's median. The formation energy is from the elements' crystals and molecules, whose runs had their own cutoff and k-meshes, with no correction. The electrons' responses are plain r²SCAN's. The spectrum is of independent electrons on a finer mesh, with the empty bands raised by HSE06's shift. Tauc's line is fitted where α is 30,000 to 200,000 per cm, and no gap is given where it ends well below the cells' lowest transitions. The index is at 633 nm, from ε∞ in a finite field, with that spectrum's dispersion.", "check_against_measurements": {"summary": "Against measurements on dense films and bulk glasses of oxides and oxynitrides, this method's mean error, and its root-mean-square error in a change, were: density 1% low and 5% (45 cases); Young's modulus 18% low and 21% (29 cases); index 1% high and 3% (34 cases); dielectric constant κ 3% low and 37% (76 cases); Tauc gap 13% low and 23% (31 cases, and 1 with no value). Over amorphous materials of all sorts, they were 1% high and 2% for 50 bond lengths, and 1% high and 13% for 53 coordination numbers. No formation energy or thermal conductivity was compared.", "properties": {"density": {"bar": "met", "least_change_taken_as_resolved": "12%"}, "Young's modulus": {"bar": "missed, with an error in a change of 21% (23% among films), against a bar of 11% and 64% for predicting no change", "least_change_taken_as_resolved": "26%"}, "refractive index": {"bar": "missed, with an error in a change of 4.1% among films, against a bar of 3.5% and 19% for predicting no change", "least_change_taken_as_resolved": "7%"}, "dielectric constant κ": {"bar": "missed, with an error in a change of 37% (45% among films), against a bar of 15% and 90% for predicting no change", "least_change_taken_as_resolved": "57%"}, "Tauc gap": {"bar": "missed, with an error in a change of 23%, against a bar of 9% and 39% for predicting no change", "least_change_taken_as_resolved": "26%"}, "mean bond length": {"bar": "missed, with an error in a change of 2.7% among films, against a bar of 2% and 22% for predicting no change", "least_change_taken_as_resolved": "4%"}, "mean coordination number": {"bar": "missed, with an error in a change of 13% (15% among films), against a bar of 10% and 69% for predicting no change", "least_change_taken_as_resolved": "17%"}}}, "known_limit": "In the comparison with measurements, five of nine films with much La or Zr had a calculated κ of 1.6 to 1.8 times the measured one, though two of LaLuO₃ had a third too little. So a rise in κ that comes from adding either may not be real.", "density_g_per_cm3": {"mean": 6.488, "standard_error": 0.09, "cells": 6}, "youngs_modulus_gpa": {"mean": 76.173, "standard_error": 3.434, "cells": 6}, "refractive_index": {"mean": 2.072, "standard_error": 0.02, "cells": 4}, "static_dielectric_constant": {"mean": 20.13, "standard_error": 1.098, "cells": 4}, "tauc_gap_ev": {"mean": 4.716, "standard_error": 0.03, "cells": 4}, "mean_coordination": {"mean": 6.396, "standard_error": 0.092, "cells": 6}, "mean_bond_length_angstrom": {"mean": 2.227, "standard_error": 0.009, "cells": 6}, "formation_energy_ev_per_atom": {"mean": -3.318, "standard_error": 0.009, "cells": 6}, "reuss_lower_bound_on_youngs_modulus_gpa": 62.214, "neighbours": {"La": {"O": {"number": 7.623, "median_distance_angstrom": 2.512}}, "Nb": {"O": {"number": 5.478, "median_distance_angstrom": 1.964}}, "O": {"La": {"number": 1.457, "median_distance_angstrom": 2.512}, "Nb": {"number": 0.625, "median_distance_angstrom": 1.964}, "Ta": {"number": 0.965, "median_distance_angstrom": 1.967}}, "Ta": {"O": {"number": 5.638, "median_distance_angstrom": 1.967}}}, "spectrum": {"note": "Near and below the gap it includes the defect states that so fast a quench leaves.", "photon_energy_ev": [3.7, 4.2, 4.7, 5.2, 5.7, 6.2, 6.7, 7.2, 7.7], "epsilon_2": [0.0, 0.0, 0.022, 0.479, 1.753, 3.342, 4.682, 5.211, 5.004]}, "notes_on_the_results": {"remarks": ["HSE06's highest filled and lowest empty levels at Γ, which may be a defect's, lie 4.69, 4.57, 4.77, 4.84 eV apart in the cells. It puts the six levels on each side of the gap 1.09 eV further apart, on average, than r²SCAN does.", "Tauc's line is fitted to the cells' mean r²SCAN spectrum of independent electrons, raised by that much, where α is 30,000 to 200,000 cm⁻¹. α first reaches 10,000 cm⁻¹ at 4.90 eV and 100,000 cm⁻¹ at 5.45 eV.", "The cells' own indices are 2.080, 2.113, 2.018, 2.077, and those cells' mean density is 6.429 g/cm³."]}, "run_times": ["melt and quench on the learned potential PET-MAD-S 1.6 (with VASP's single points, to correct its pressure), 6 runs (99 to 100 atoms): 4,170 to 5,078 s each on 4 vCPUs (Intel Xeon).", "r²SCAN+rVV10 relaxation in VASP, 6 runs (99 to 100 atoms): 1,558 to 4,503 s each on 16 vCPUs (AMD EPYC).", "r²SCAN response to a field in VASP, 4 runs (99 to 100 atoms): 3,060 to 4,187 s each on 16 vCPUs (AMD EPYC, Intel Xeon).", "r²SCAN+rVV10 force constants in VASP, 4 runs (99 to 100 atoms): 716 to 1,283 s each on 16 vCPUs (AMD EPYC, Intel Xeon).", "r²SCAN+rVV10 elastic constants in VASP, 6 runs (99 to 100 atoms): 1,280 to 1,874 s each on 16 vCPUs (AMD EPYC, Intel Xeon).", "HSE06 levels in VASP, 4 runs (99 to 100 atoms): 424 to 505 s each on 16 vCPUs (AMD EPYC).", "r²SCAN optical spectrum in VASP, 4 runs (99 to 100 atoms): 866 to 1,500 s each on 16 vCPUs (AMD EPYC, Intel Xeon)."]}